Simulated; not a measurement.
{"material": "amorphous Hf₅₆Si₃₈Al₆ oxynitride with 43% N", "family": "amorphous high-κ oxides", "design": {"base": "Hf", "second": "Si", "second_percent": 38, "third": "Al", "third_percent": 6, "fourth": null, "fourth_percent": 0, "nitrogen": 43}, "nominal_atomic_percent": {"Al": 2.29, "Hf": 21.36, "N": 26.6, "O": 35.26, "Si": 14.5}, "method": "The learned potential PET-MAD-S 1.6 cooled 6 melts of about 98 atoms (starting temperature 3900 to 4500 K) at 87 to 99 K/ps, with its pressure corrected to DFT's, to 45% of their starting temperature, and then to 300 K in a few ps. r²SCAN+rVV10 then relaxed each glass's atoms and volume at 0 K. Springs kept the hot anions from pairing. So fast a quench leaves more disorder than a real glass has, and the composition may really crystallise or unmix. VASP then calculated the cells in r²SCAN+rVV10 at one k-point, without spin. A cell counts as relaxed if no force is over 0.15 eV/Å. A learned potential proposes how the ions follow a strain or a field, and directions in which it slides are pinned. That can leave one cell's modulus a fifth too high. The moduli are Voigt's averages, an upper bound. Neighbours are counted within 1.32 times the cation's usual distance to its three nearest anions, and their means are over the cations. The mean bond length averages each kind of bond's median. The formation energy is from the elements' crystals and molecules, whose runs had their own cutoff and k-meshes, with no correction. The electrons' responses are plain r²SCAN's. The spectrum is of independent electrons on a finer mesh, with the empty bands raised by HSE06's shift. Tauc's line is fitted where α is 30,000 to 200,000 per cm, and no gap is given where it ends well below the cells' lowest transitions. The index is at 633 nm, from ε∞ in a finite field, with that spectrum's dispersion.", "check_against_measurements": {"summary": "Against measurements on dense films and bulk glasses of oxides and oxynitrides, this method's mean error, and its root-mean-square error in a change, were: density 1% low and 5% (45 cases); Young's modulus 18% low and 21% (29 cases); index 1% high and 3% (34 cases); dielectric constant κ 3% low and 37% (76 cases); Tauc gap 13% low and 23% (31 cases, and 1 with no value). Over amorphous materials of all sorts, they were 1% high and 2% for 50 bond lengths, and 1% high and 13% for 53 coordination numbers. No formation energy or thermal conductivity was compared.", "properties": {"density": {"bar": "met", "least_change_taken_as_resolved": "12%"}, "Young's modulus": {"bar": "missed, with an error in a change of 21% (23% among films), against a bar of 11% and 64% for predicting no change", "least_change_taken_as_resolved": "26%"}, "refractive index": {"bar": "missed, with an error in a change of 4.1% among films, against a bar of 3.5% and 19% for predicting no change", "least_change_taken_as_resolved": "7%"}, "dielectric constant κ": {"bar": "missed, with an error in a change of 37% (45% among films), against a bar of 15% and 90% for predicting no change", "least_change_taken_as_resolved": "57%"}, "Tauc gap": {"bar": "missed, with an error in a change of 23%, against a bar of 9% and 39% for predicting no change", "least_change_taken_as_resolved": "26%"}, "mean bond length": {"bar": "missed, with an error in a change of 2.7% among films, against a bar of 2% and 22% for predicting no change", "least_change_taken_as_resolved": "4%"}, "mean coordination number": {"bar": "missed, with an error in a change of 13% (15% among films), against a bar of 10% and 69% for predicting no change", "least_change_taken_as_resolved": "17%"}}}, "density_g_per_cm3": {"mean": 7.069, "standard_error": 0.048, "cells": 6}, "youngs_modulus_gpa": {"mean": 159.895, "standard_error": 5.864, "cells": 6}, "refractive_index": {"mean": 2.149, "standard_error": 0.007, "cells": 4}, "static_dielectric_constant": {"mean": 15.14, "standard_error": 0.635, "cells": 4}, "tauc_gap_ev": {"mean": 3.852, "standard_error": 0.081, "cells": 4}, "mean_coordination": {"mean": 5.129, "standard_error": 0.028, "cells": 6}, "mean_bond_length_angstrom": {"mean": 1.991, "standard_error": 0.004, "cells": 6}, "formation_energy_ev_per_atom": {"mean": -2.507, "standard_error": 0.01, "cells": 6}, "reuss_lower_bound_on_youngs_modulus_gpa": 148.902, "neighbours": {"Al": {"N": {"number": 1.692, "median_distance_angstrom": 1.884}, "O": {"number": 2.923, "median_distance_angstrom": 1.85}}, "Hf": {"N": {"number": 2.627, "median_distance_angstrom": 2.15}, "O": {"number": 3.294, "median_distance_angstrom": 2.131}}, "N": {"Al": {"number": 0.14, "median_distance_angstrom": 1.884}, "Hf": {"number": 2.108, "median_distance_angstrom": 2.15}, "Si": {"number": 1.217, "median_distance_angstrom": 1.721}}, "O": {"Al": {"number": 0.183, "median_distance_angstrom": 1.85}, "Hf": {"number": 1.995, "median_distance_angstrom": 2.131}, "Si": {"number": 0.755, "median_distance_angstrom": 1.662}}, "Si": {"N": {"number": 2.221, "median_distance_angstrom": 1.721}, "O": {"number": 1.826, "median_distance_angstrom": 1.662}}}, "spectrum": {"note": "Near and below the gap it includes the defect states that so fast a quench leaves.", "photon_energy_ev": [2.9, 3.4, 3.9, 4.4, 4.9, 5.4, 5.9, 6.4, 6.9], "epsilon_2": [0.0, 0.003, 0.054, 0.345, 0.973, 1.927, 2.818, 3.529, 4.025]}, "notes_on_the_results": {"remarks": ["HSE06's highest filled and lowest empty levels at Γ, which may be a defect's, lie 3.49, 3.81, 3.67, 3.82 eV apart in the cells. It puts the six levels on each side of the gap 0.89 eV further apart, on average, than r²SCAN does.", "Tauc's line is fitted to the cells' mean r²SCAN spectrum of independent electrons, raised by that much, where α is 30,000 to 200,000 cm⁻¹. α first reaches 10,000 cm⁻¹ at 4.10 eV and 100,000 cm⁻¹ at 4.95 eV.", "The cells' own indices are 2.157, 2.154, 2.128, 2.156, and those cells' mean density is 7.120 g/cm³."]}, "run_times": ["melt and quench on the learned potential PET-MAD-S 1.6 (with VASP's single points, to correct its pressure), 6 runs (97 to 102 atoms): 8,174 to 8,925 s each on 4 vCPUs (AMD EPYC).", "r²SCAN+rVV10 relaxation in VASP, 6 runs (97 to 102 atoms): 287 to 894 s each on 16 vCPUs (AMD EPYC).", "r²SCAN response to a field in VASP, 4 runs (97 to 102 atoms): 1,320 to 1,897 s each on 16 vCPUs (AMD EPYC).", "r²SCAN+rVV10 force constants in VASP, 4 runs (97 to 102 atoms): 493 to 638 s each on 16 vCPUs (AMD EPYC, Intel Xeon).", "r²SCAN+rVV10 elastic constants in VASP, 6 runs (97 to 102 atoms): 904 to 1,800 s each on 16 vCPUs (AMD EPYC).", "HSE06 levels in VASP, 4 runs (97 to 102 atoms): 133 to 344 s each on 16 vCPUs (AMD EPYC, Intel Xeon).", "r²SCAN optical spectrum in VASP, 4 runs (97 to 102 atoms): 573 to 689 s each on 16 vCPUs (AMD EPYC)."]}